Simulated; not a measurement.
{"formula": "Y6Sb5Te", "space_group": "C2/m", "property": "optical response and colour of a metal", "method": {"name": "r²SCAN+rVV10", "program": "dft", "known_error": "In our tests on 21 metals, its reflectance near 633 nm missed the measured one by 4 percentage points in the median, but by 19 to 28 in copper, TiN and AuAl₂, and in an earlier test by 38 in VN."}, "notes": ["The spectrum is that of independent particles, without local fields or spin–orbit coupling. The free electrons' damping isn't calculated, but taken as 0.1 eV. The transitions between bands are smeared by 0.1 eV, and their lifetimes, which would smooth peaks and dips, are left out.", "A reflectance is a flat surface's at normal incidence, and the colour is that of its mirror reflection in daylight. They and ε are means over polarisations. The film is free-standing and has that mean ε, and the sunlight is AM1.5G. The sphere is far smaller than the wavelength, and a value for a range is a mean over photon energy.", "The lowest plasmon is taken as the first energy at which ε₁ rises through zero with an ε₂ under 2, or under 5 if that zero is sharp. The strongest peak of energy loss can lie far higher."], "structure": {"cell": {"a": 7.562, "b": 13.111, "c": 7.562, "beta": 109.45}, "sites": [["Y", "4i", 0.2449, 0, 0.7525], ["Y", "8j", 0.2456, 0.1696, 0.2462], ["Sb", "2a", 0, 0, 0], ["Sb", "4g", 0, 0.3356, 0], ["Sb", "4h", 0, 0.1672, 0.5], ["Te", "2d", 0, 0.5, 0.5]], "relaxed_in": "r²SCAN+rVV10", "starting_structure": "a calculated one from the Alexandria database"}, "values": {"unscreened_plasma_energy_of_free_electrons_eV": 3.13, "polarisation_of_plasmon_and_onset": "none, as they are those of the mean ε", "lowest_plasmon_eV": 0.81, "interband_onset_eV": null, "width_of_clear_window_above_plasmon_eV": 0.15, "reflectance_percent": {"450 nm": 38, "550 nm": 39, "633 nm": 39, "650 nm": 38}, "permittivity_at_633_nm": {"ε1": 11, "ε2": 11}, "interband_ε2": {"0.5 eV": 0.24, "0.75 eV": 0.09, "1 eV": 1.4, "1.25 eV": 5.8, "1.5 eV": 7.6, "2 eV": 11, "3 eV": 10, "5 eV": 11}, "colour_CIELAB": {"L*": 69, "a*": -1, "b*": 1, "C*": 1}, "sunlight_absorbed_by_an_opaque_piece_percent": 62, "daylight_through_a_10_nm_film_percent": 35, "width_of_hyperbolic_range_eV": 0.0, "absorption_of_a_small_sphere_in_water_um2_per_um3": {"400 to 700 nm": 12, "700 to 1350 nm": 3.7}, "mean_interband_ε2_from_800_to_2500_nm": 3.0}, "ground_state": {"method": "r²SCAN+rVV10", "program": "dft", "energy_above_hull_meV_per_atom": 0, "magnetic_order": "none"}, "notes_on_the_results": {"notes": ["With the transitions between bands, the lowest plasmon lies at 0.81 eV, where the mean ε₁ rises through zero and ε₂, with the free electrons' part, is 1.9.", "Up to 8 eV, the mean ε₂ of the transitions between bands has local peaks of 11 at 2.3 eV and 7.7 at 6.9 eV. It is already over 1 at 0.3 eV, the lowest energy that is looked at, so no onset is given. But it falls under 1 higher up. Counting only energies below 5 eV, it stays there longest from 0.33 eV, and that stretch ends at 0.96 eV. It stays under 1 from the plasmon up to 0.96 eV, which is a clear window of 0.15 eV.", "Between 0.5 and 5 eV, a small sphere of it in water absorbs with its most prominent peak at 0.74 eV, where its cross-section for each volume is 32 μm² per μm³ and ε is −3.6 + 2.4i. By 5 eV that cross-section has risen further, to 45. The sphere's plasmon needs ε₁ near −3.5 and a small ε₂."]}, "run_times": {"this_property": ["r²SCAN+rVV10 single point with independent-particle optics (12 atoms, 192 k-points, 48-point k-mesh for the optics, 207 bands, k·p interpolation between the k-points): 68 s on 16 vCPUs (AMD EPYC)."]}}